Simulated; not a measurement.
{"formula": "Cs3Sr2SnBr9", "space_group": "P-3m1", "property": "relaxed structure and formation energy", "method": {"name": "r²SCAN+rVV10", "program": "dft"}, "notes": ["A learned potential took the relaxation's first steps, and DFT finished it. No distortion of lower symmetry was looked for, except any that an order of spins or orbitals brings, so the crystal may be unstable against one.", "The values with spin–orbit coupling rest on a further run, with no atom moved. All the others leave it out.", "The hull is built from a list of measured and predicted phases of these elements, in the same method. Most of those were relaxed by a learned potential and then loosely by DFT, which in a few left the potential's cell as it was.", "A label such as Cs1 counts that element's sites, in the structure's order.", "Our list of phases has no other structure of this formula, so none was compared.", "The gap of a halide in r²SCAN+rVV10 is typically 25 to 35% too narrow, by our tests.", "With spin–orbit coupling a gap in r²SCAN+rVV10 is usually too narrow, so it needn't be nearer the real one than the gap without."], "values": {"formation_energy_eV_per_atom": -1.942, "energy_above_hull_meV_per_atom": 45, "cohesive_energy_eV_per_atom": 3.48, "band_gap_eV": 3.66, "gap_is_direct": false, "least_direct_gap_eV": 3.78, "density_g_per_cm3": 3.84, "volume_Å3_per_atom": 40.67, "magnetic_order": "none", "formation_energy_with_spin_orbit_eV_per_atom": -1.937, "band_gap_with_spin_orbit_eV": 3.55, "least_direct_gap_with_spin_orbit_eV": 3.66, "dimensions_of_bonding": 3, "is_polar": false, "nearest_neighbours_Å": {"Sn–Br": 2.91, "Sr–Br": 2.95, "Cs–Br": 4.11}, "neighbours": {"Cs1": "12 Br (6 at 4.16 and 6 at 4.17 Å) [CsBr₁₂ cuboctahedron]", "Cs2": "12 Br (3 at 4.11, 6 at 4.16 and 3 at 4.20 Å) [CsBr₁₂ cuboctahedron]", "Sr": "6 Br (3 at 2.95 and 3 at 2.96 Å) [SrBr₆ octahedron]", "Sn": "6 Br at 2.91 Å [SnBr₆ octahedron]", "Br1": "2 Sr at 2.95 Å (180° apart) and 4 Cs (2 at 4.16 and 2 at 4.20 Å)", "Br2": "1 Sn at 2.91 Å, 1 Sr at 2.96 Å and 4 Cs (1 at 4.11, 2 at 4.16 and 1 at 4.17 Å)"}, "lowest_mixture_of_other_formulas": [{"formula": "CsSr2Br5", "space_group": "P2_1/c", "share_of_atoms": 0.533, "formation_energy_eV_per_atom": -2.363, "structure_is_by_analogy": true}, {"formula": "Cs4SnBr6", "space_group": "R-3c", "share_of_atoms": 0.314, "formation_energy_eV_per_atom": -1.741, "structure_is_by_analogy": true}, {"formula": "CsSn2Br5", "space_group": "I4/mcm", "share_of_atoms": 0.152, "formation_energy_eV_per_atom": -1.18, "structure_is_from": "the Materials Project"}], "energy_above_that_mixture_meV_per_atom": 45}, "structure": {"cell": {"a": 8.314, "c": 10.189}, "sites": [["Cs", "1a", 0, 0, 0], ["Cs", "2d", "1/3", "2/3", 0.338], ["Sr", "2d", "1/3", "2/3", 0.832], ["Sn", "1b", 0, 0, 0.5], ["Br", "3e", 0.5, 0, 0], ["Br", "6i", 0.1654, 0.8346, 0.6641]], "relaxed_in": "r²SCAN+rVV10", "before_relaxation": {"source": "a calculated one from the Alexandria database", "space_group": "P-3m1", "cell": {"a": 8.473, "c": 10.393}, "sites": [["Cs", "1a", 0, 0, 0], ["Cs", "2d", "1/3", "2/3", 0.3402], ["Sr", "2d", "1/3", "2/3", 0.8324], ["Sn", "1b", 0, 0, 0.5], ["Br", "3e", 0.5, 0, 0], ["Br", "6i", 0.1656, 0.8344, 0.6637]]}}, "notes_on_the_results": {"notes": ["Through its 6 Br, Sr shares corners with 3 Sr (Sr–Br–Sr 180°) and 3 Sn. Through its 6 Br, Sn shares corners with 6 Sr. That count leaves out Cs.", "The formation energy is relative to bcc Cs, fcc Sr (ferromagnetic in r²SCAN+rVV10, unlike the real metal; the moments lower that metal by about 8 meV per Sr atom), grey Sn and solid Br₂.", "No moments survive from a start with parallel spins.", "The band gap is indirect, from H to A. The least direct gap lies at A."], "on_the_method": {"known_error": "On compounds with a large volume per atom in our tests, it missed measured formation enthalpies by 0.06 eV per atom and volumes by 1.7% on average. Its competing phases and elements may have used any of our builds. Put on one zero, their energies agreed within 0.13 meV per atom in nine of ten, but about one magnetic run in fifty ended in another state."}}, "run_times": {"relaxation_and_ground_state": ["The learned potential PET-MAD, first guess at the structure, which DFT may not use (15 atoms): 10 s on 4 vCPUs (Intel Xeon).", "r²SCAN+rVV10 single point, 2 runs (15 atoms, 18 k-points): 19 s and 38 s (spin-polarised) on 4 vCPUs (Intel Xeon).", "r²SCAN+rVV10 relaxation, 2 runs (15 atoms): 12 s (18 k-points, 6 steps) and 13 s (100 k-points, 2 steps) on 16 vCPUs (Intel Xeon).", "r²SCAN+rVV10 single point with band energies, 2 runs (15 atoms, 18 k-points): 11 s (bands at 25 k-points) and 14 s (bands at 35 k-points) on 16 vCPUs (Intel Xeon).", "r²SCAN+rVV10+SOC single point with band energies, 2 runs (15 atoms, 18 k-points): 16 s (bands at 9 k-points) and 19 s (with a search for the band edges over many further k-points) on 16 vCPUs (Intel Xeon).", "Together these used 27 vCPU-minutes."]}}